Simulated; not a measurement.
{"formula": "CaAgP", "space_group": "P2_1/m", "property": "Bader charges", "method": {"name": "r²SCAN, with Bader's analysis of the density", "program": "our DFT code", "known_error": "In our tests on over 100 crystals, our DFT code's and VASP's mean charges of an element differed by 0.01 e in the median, and by about 0.3 e at most, in perchlorates, where our DFT code's match a calculation with all the electrons."}, "notes": ["Sites are numbered by element in the order of the structure's list, and are given only where an element's atoms differ by 0.05 e or more.", "A Bader charge is not an oxidation state: in a salt it's usually smaller, and in an alloy it also counts how the atoms share the space.", "Our own script averages the atoms' charges, and gives any maximum of the density on a bond between two like atoms of a non-metal or metalloid to those atoms."], "caution": "The crystal's structure or ground state is in some doubt; see the notes after the results.", "values": {"mean_charges_e": {"Ca": 1.41, "Ag": -0.07, "P": -1.34}, "charges_of_unlike_sites_e": {"Ag1": -0.1, "Ag2": -0.03, "Ag3": -0.08, "P1": -1.35, "P2": -1.24, "P3": -1.43}, "mean_basin_volumes_Å3": {"Ca": 13.4, "Ag": 20.4, "P": 26.1}}, "structure": {"cell": {"a": 7.084, "b": 4.185, "c": 12.104, "beta": 90.23}, "sites": [["Ca", "2e", 0.0321, 0.25, 0.1222], ["Ca", "2e", 0.1591, 0.25, 0.4183], ["Ca", "2e", 0.5336, 0.25, 0.2084], ["Ag", "2e", 0.1351, 0.25, 0.7071], ["Ag", "2e", 0.5041, 0.25, 0.5882], ["Ag", "2e", 0.6412, 0.25, 0.9583], ["P", "2e", 0.253, 0.25, 0.919], ["P", "2e", 0.7509, 0.25, 0.4134], ["P", "2e", 0.7593, 0.25, 0.7497]], "relaxed_in": "r²SCAN", "starting_structure": "a calculated one from the Alexandria database"}, "ground_state": {"method": "r²SCAN", "program": "our DFT code", "energy_above_hull_meV_per_atom": 7, "magnetic_order": "none"}, "notes_on_the_results": {"notes": ["The remaining notes are on the crystal's structure and ground state.", "The crystal lies 7 meV per atom above another structure of this formula, a measured one (COD 7209300) in space group P-62m.", "In r²SCAN, a gap as narrow as this crystal's is often half the real one, or less."]}, "run_times": {"this_property": ["Our DFT code, r²SCAN single point with Bader charges (18 atoms, 135 k-points): 14 s on 16 vCPUs (AMD EPYC)."]}}